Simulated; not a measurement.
{"formula": "Pb3SnTe4", "space_group": "Pmn2_1", "property": "Pockels effect", "method": {"name": "r²SCAN perturbation theory for χ⁽²⁾, the Raman tensors and the Born charges, and r²SCAN+rVV10 finite displacements for the vibrations at Γ, in a clamped cell at 0 K and at low optical frequency", "program": "The DFT code, with our own scripts for combining those by Veithen, Gonze and Ghosez's formula", "known_error": "In our tests of χ⁽²⁾, from which the electrons' part follows, on CdTe, ZnGeP₂, GaAs and ZnO, whose gaps in r²SCAN are under 1.5 eV, the largest entries were 1.2, 1.2, 1.35 and 3.2 times those measured with infrared light (ZnO's by Zu et al., arXiv:2304.14532), and a smaller entry was far rougher."}, "notes": ["The electrons' response keeps r²SCAN's own gap, which is about 1.0 eV on its k-mesh, though a mesh can miss the band edges. The electrons' part of r doesn't rest on the vibrations, and is given for its own best directions.", "If spin–orbit coupling, which this response leaves out, makes the real gap narrower than r²SCAN's is without it, the electrons' response is probably larger, and if it closes or inverts the gap these values don't hold.", "Where a cation has a lone pair, as Pb, Bi and Sn can, r²SCAN can greatly overstate the polar distortion, as it did in PbTiO₃ and Sn₂P₂S₆.", "The remaining notes are on the crystal's structure and ground state.", "The ground state's two gaps alone don't show whether spin–orbit coupling has inverted the bands.", "Without spin–orbit coupling, the gap in r²SCAN+rVV10 of a compound of Pb, Bi or Po can be far wider than the real one, as it is in PbTe and Bi₂Te₃.", "With spin–orbit coupling a gap in r²SCAN+rVV10 is usually too narrow, unless the bands are inverted, so it needn't be nearer the real one than the gap without."], "caution": "The crystal's structure or ground state is in some doubt; see the notes after the results.", "structure": {"cell": {"a": 8.939, "b": 10.896, "c": 6.515}, "sites": [["Pb", "2a", 0, 0.1804, 0], ["Pb", "4b", 0.2262, 0.6602, 0.0023], ["Sn", "2a", 0, 0.8448, 0.514], ["Te", "2a", 0, 0.1789, 0.4941], ["Te", "2a", 0, 0.8781, 0.9784], ["Te", "4b", 0.2256, 0.6465, 0.493]], "relaxed_in": "r²SCAN+rVV10", "starting_structure": "a calculated one from the Alexandria database"}, "values": {"largest_r_pm_per_V": null, "largest_n3r_pm_per_V": null, "largest_n3r_over_the_permittivity_along_the_field_pm_per_V": null, "largest_electrons_part_pm_per_V": 3.89, "refractive_indices_for_light_polarised": {"along a": 3.093, "along b": 3.617, "along c": 4.555}}, "ground_state": {"method": "r²SCAN+rVV10", "program": "dft", "energy_above_hull_meV_per_atom": 155, "magnetic_order": "none"}, "notes_on_the_results": {"notes": ["No r is given. A polar vibration, at 16i cm⁻¹, is too near zero to tell whether the crystal would distort, since for such a vibration a real frequency under 20 cm⁻¹ can't be told from an imaginary one. That vibration's kinetic energy is 61% Te and 31% Pb.", "The remaining notes are on the crystal's structure and ground state.", "Another structure of this formula, one from the Materials Project in space group P4/mmm, lies 151 meV per atom below the crystal."]}, "run_times": {"this_property": ["r²SCAN DFPT Raman tensors and χ⁽²⁾ with their ground state (16 atoms, 36 k-points, 1,120-point k-mesh for the density and further k-points of its own for the field's response): 74 min on 32 vCPUs (Intel Xeon).", "r²SCAN+rVV10 finite-difference Γ-point phonons with their ground state, 2 runs (16 atoms): 4.1 min (54 k-points) and 24 min (144 k-points) on 16 vCPUs.", "r²SCAN DFPT permittivity and Born charges with their ground state (16 atoms, 54 k-points, 250-point k-mesh for the density and further k-points of its own for the field's response): 11 min on 16 vCPUs (AMD EPYC).", "Together these used 50 vCPU-hours."]}}